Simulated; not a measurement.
{"material": "amorphous Y₇₆Zr₁₇Si₇ oxide", "nominal_atomic_percent": {"O": 61.83, "Si": 2.67, "Y": 29.01, "Zr": 6.49}, "how_its_cells_were_made": "The learned potential PET-MAD-S 1.6 cooled 6 melts of about 99 atoms (starting temperature 3700 to 4200 K) at 82 to 270 K/ps, with its pressure corrected to DFT's, to 45% of their starting temperature, and then to 300 K in a few ps. VASP, in r²SCAN+rVV10 without spin, then relaxed each glass's atoms and volume at 0 K. Springs kept the hot anions from pairing. So fast a quench leaves more disorder than a real glass has, and the composition may really crystallise or unmix.", "cell": "Number 6 of 6. One cell's values scatter about the glass's.", "atoms_in_the_cell": {"O": 60, "Si": 3, "Y": 28, "Zr": 6}, "structure": {"method": "A learned potential's quench, last relaxed in r²SCAN+rVV10 by our DFT code.", "cubic_cell_side_angstrom": 10.93, "positions_angstrom": {"O": [[3.46, 6.84, 2.54], [10.6, 8.05, 9.55], [9.92, 5.25, 8.35], [9.04, 2.48, 10.26], [6.96, 10.76, 1.72], [8.17, 0.57, 4.38], [0.78, 1.49, 4.4], [9.62, 4.85, 2.5], [10.19, 9.68, 7.27], [2.77, 8.5, 7.21], [8.09, 7.58, 7.53], [3.57, 3.4, 7.68], [1.31, 3.99, 6.21], [0.86, 7.0, 5.04], [6.29, 5.59, 4.79], [1.46, 4.21, 3.12], [3.82, 4.7, 5.14], [4.34, 9.05, 0.87], [4.4, 3.54, 10.82], [2.76, 10.11, 3.92], [0.66, 6.99, 0.96], [9.57, 7.63, 3.31], [7.67, 3.67, 7.31], [6.62, 4.19, 9.85], [1.55, 9.29, 1.65], [2.16, 0.37, 7.34], [4.1, 10.53, 9.3], [4.83, 1.06, 6.54], [10.12, 10.54, 1.98], [8.71, 8.94, 0.48], [1.21, 3.83, 8.84], [2.49, 5.45, 10.81], [1.47, 1.33, 1.82], [5.72, 1.82, 9.22], [8.45, 6.07, 10.66], [4.31, 0.89, 1.03], [10.03, 2.07, 7.74], [2.46, 1.7, 9.98], [0.29, 10.65, 10.23], [7.71, 9.04, 5.21], [6.68, 2.74, 4.34], [5.57, 9.38, 6.96], [5.59, 5.91, 7.6], [6.47, 8.74, 9.75], [10.57, 9.89, 4.56], [0.29, 3.56, 0.48], [6.69, 7.91, 2.71], [7.97, 0.61, 7.02], [7.87, 0.21, 9.68], [4.01, 3.11, 2.85], [2.57, 5.76, 7.85], [2.4, 8.56, 10.01], [8.58, 2.28, 2.43], [5.39, 10.7, 4.16], [9.06, 5.9, 5.48], [9.41, 2.79, 4.83], [4.41, 7.93, 5.02], [4.72, 6.85, 10.48], [6.66, 2.31, 0.73], [6.67, 5.26, 1.87]], "Si": [[2.12, 4.21, 7.59], [8.16, 2.17, 4.02], [5.81, 2.91, 10.44]], "Y": [[0.28, 2.05, 9.67], [2.63, 10.7, 0.29], [8.35, 9.48, 3.08], [0.4, 6.25, 3.02], [8.06, 6.04, 3.51], [9.86, 7.99, 5.69], [10.08, 0.6, 5.94], [8.24, 4.15, 0.79], [3.57, 10.08, 5.89], [0.27, 5.6, 10.1], [8.7, 0.68, 0.71], [1.11, 9.42, 8.39], [6.37, 7.45, 6.06], [4.61, 8.89, 3.04], [8.61, 9.12, 8.94], [5.71, 4.02, 6.19], [4.45, 8.44, 8.84], [4.23, 5.14, 9.36], [5.85, 10.69, 10.69], [4.82, 5.19, 3.14], [2.57, 3.13, 0.97], [10.78, 2.86, 2.66], [7.84, 5.66, 8.56], [5.56, 1.45, 2.62], [2.52, 3.0, 4.54], [2.8, 6.7, 5.82], [6.8, 7.37, 0.56], [9.94, 4.2, 6.5]], "Zr": [[10.73, 8.88, 0.49], [8.08, 1.98, 8.48], [0.97, 10.66, 3.21], [6.58, 10.74, 5.83], [3.67, 1.32, 8.3], [2.89, 7.34, 0.64]]}}, "density": {"method": "The volume that VASP's r²SCAN+rVV10 gave after the learned potential's quench.", "known_error": "It was 4% from the measured density (root mean square) in 45 oxide glasses and dense films.", "g_per_cm3": 5.19}, "thermal_conductivity": {"method": "Calculated by the harmonic theory of Allen and Feldman, in r²SCAN+rVV10 without spin, by our plane-wave PAW DFT code. That relaxed the cell's atoms again at its volume, to 0.003 eV/Å, and found its force constants by perturbation theory, at 500 eV and Γ. They were interpolated to 4×4×4 wavevectors, with the long-ranged forces of the Born charges. A mode's diffusivity sums its couplings to the others by the heat flux, and we gave that sum's delta function a Gaussian's standard deviation of 1.1 meV, which is four spacings of the lower half of the modes. The modes have Bose–Einstein statistics, and the structure is frozen at every temperature. Anharmonicity, the long free paths of sound waves, any electrons' heat and a film's interfaces are left out.", "known_error": "It usually reads low, and it failed its check on films. For about 55 bulk oxide glasses at room temperature, it gave a median 0.8 of the measured value, and 0.65 to 1.1 for eight in ten. About a quarter of those were measured as diffusivities, which we multiplied by our own heat capacities. For 19 oxide and nitride films the median was 0.8 too, but that range was 0.5 to 1.6, and it predicted the changes between one laboratory's films no better than assuming none. In–Zn and In–Ga–Zn oxides read 0.45 to 0.75, and no oxide of Hf or Zr could be checked. Other temperatures are nearly unchecked, and the cold values can be much lower still, as Si₃N₄'s was at 100 K.", "at_300_k_w_per_m_k": 0.949, "along_x_y_and_z_at_300_k_w_per_m_k": [0.979, 0.893, 0.976], "by_temperature_w_per_m_k": {"100 K": 0.505, "150 K": 0.692, "200 K": 0.815, "250 K": 0.895, "300 K": 0.949, "400 K": 1.01, "500 K": 1.05, "600 K": 1.07}}, "dielectric_response": {"method": "Perturbation theory in r²SCAN+rVV10 by our DFT code, on a shifted 2×2×2 mesh, with the ions' part from the harmonic modes at Γ. One soft mode can dominate that part in a cell.", "known_error": "These weren't themselves checked against measurements. In 356 oxide cells both constants were a median 2% above those of a method in VASP, whose static constant erred by about 25% against measured oxides. That one was 1.6 to 1.8 times too high for five of nine films with much La or Zr, and only 0.4 to 0.6 of the four highest measured constants, those of Nb₂O₅, SrTa₂O₆, LaLuO₃ and a bismuth borate.", "electronic_dielectric_constant": 4.02, "static_dielectric_constant": 18.9, "mean_born_charges_e": {"O": -2.41, "Si": 3.17, "Y": 3.77, "Zr": 4.89}}, "notes_on_the_results": {"remarks": ["3 of the 6 melts showed Bragg peaks at first, and ended amorphous only when cooled again, faster."]}, "run_times": ["r²SCAN+rVV10 relaxation, perturbation theory with a field and Allen–Feldman sums in our DFT code (97 atoms): 391 s on 16 vCPUs (AMD EPYC)."]}